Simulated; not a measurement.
{"formula": "CaIn", "space_group": "Pm-3m", "property": "shifts of the vibrations at Γ with pressure", "method": {"name": "harmonic modes at Γ, from force constants by perturbation theory in r²SCAN, in cells with 2% less and more volume, with the shape and atoms relaxed", "program": "The DFT code, with our own scripts for the modes and their slopes", "known_error": "In our only test on a metal, Sb, the slope was nearly twice the measured one, while in 14 insulators without moments, half of 62 measured slopes, all under 10 cm⁻¹ per GPa, were met within 0.4."}, "notes": ["A Grüneisen parameter is −d ln ν/d ln V, and a slope is that times the frequency over the bulk modulus, both at zero pressure and 0 K.", "In our tests, two codes' Grüneisen parameters differed by up to 0.15 for lines above 170 cm⁻¹, and mostly by up to 0.4 for those from 90 to 150, and none under 90 was compared. For a line near 90 cm⁻¹ that pressure softens fast, they were −5.9 and −4.4.", "In our tests on 20 non-magnetic metals in r²SCAN, 1.5 times the k-points along each axis changed the highest line's Grüneisen parameter by 3% or less in 18, and by 10 and 14% in the other two.", "The k-points can move a metal's low modes far: in our tests a denser mesh raised one by half in one metal, and made a large imaginary one real in another.", "The remaining notes are on the crystal's structure and ground state.", "A real form can lie above another if it is made at high pressure or temperature. DFT can also misrank two forms, as r²SCAN puts rutile above anatase, and hcp Co above bcc."], "caution": "Some of these results are doubtful; see the notes after them.", "structure": {"cell": {"a": 3.839}, "sites": [["Ca", "1a", 0, 0, 0], ["In", "1b", 0.5, 0.5, 0.5]], "relaxed_in": "r²SCAN", "starting_structure": "a calculated one from the Materials Project"}, "values": {"highest_mode_slope_cm-1_per_GPa": 7.0, "highest_mode_gruneisen_parameter": 1.7, "least_gruneisen_parameter_of_modes_from_50_cm-1": 1.7, "modes": [{"frequency_cm-1": 156, "symmetry": "T1u", "allowed_in": "infrared", "gruneisen_parameter": 1.7, "slope_cm-1_per_GPa": 7.0, "kinetic_energy_and_motion": "Ca 74%, In 26%"}], "bulk_modulus_GPa": 38}, "ground_state": {"method": "r²SCAN", "program": "dft", "energy_above_hull_meV_per_atom": 7, "magnetic_order": "none"}, "notes_on_the_results": {"notes": ["If it's really a metal, free electrons largely hide the infrared lines.", "A separate calculation of its harmonic spectrum, by frozen waves, found no imaginary mode at its own wavevectors.", "The remaining notes are on the crystal's structure and ground state.", "The crystal lies 7 meV per atom above another structure of this formula, one from the Materials Project in space group I4/mmm."]}, "run_times": {"this_property": ["r²SCAN relaxation in a fixed cell, 3 runs (2 atoms, 3,456 k-points, 1 step): 9 s each on 4 vCPUs (Intel Xeon), summing to 27 s.", "r²SCAN DFPT Γ-point phonons with their ground state, 3 runs (2 atoms, 3,456 k-points): 24 to 34 s each on 16 vCPUs (Intel Xeon), summing to 85 s.", "Together these used 24 vCPU-minutes."]}}